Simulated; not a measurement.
{"step": "acac* → CH3C(O)CHC(CH2)O* + H*", "abbreviations": {"acac": "acetylacetonate, C5H7O2"}, "face": "Mo(111)", "about": "Part of a network of reactions for the thermal atomic layer deposition of Mo on itself. The slab was cut from the crystal at rev-vdW-DF2's lattice (a = 3.149 Å), and is 9.7 Å thick, with its lowest 50% of atoms held. In rev-vdW-DF2 its surface energy is 8% above that of the lowest face that was tried, (110). In rev-vdW-DF2's tests of this slab with Cl, CO and an adatom, a finer k-mesh than the energies' moved an energy of adsorption by up to 0.03 eV (1.5%), a wider cell (where the site was the same) by 0.010 eV (0.6%), and more held layers by 0.06 eV (3.7%), where the percentages are of those energies' mean size.", "method": "Plane-wave PAW DFT in our DFT code. rev-vdW-DF2 made the structures and vibrations, from starts that learned potentials proposed, and r²SCAN+rVV10, optB88-vdW and RPBE are single points on those structures. optB88-vdW is close kin to rev-vdW-DF2, so their agreement shows little, and RPBE has no dispersion, so it binds large fragments too weakly. A star marks what is adsorbed. Each fragment is alone in its cell on a clean face, where a film that grows is crowded and rough. Energies are electronic, with no zero-point energy unless they say so. The slab is Mo84, with its lowest 42 atoms held, in a cell of 1.20 nm² by 27.5 Å, with a dipole correction. Its k-mesh is 2×2 shifted for structures and 3×3 shifted for energies, which are extrapolated from a Gaussian smearing of 0.2 eV. Each energy had a search for lower electronic states. rev-vdW-DF2's also tested for a magnet, and the other methods have spin only where it found one. Wavenumbers are with the slab held still, so by the reduced mass the stretch of a bond to one of its atoms is too low, by up to about half where that atom is much the lighter. Reactants and products are each at their lowest found, and apart, from runs that aren't among those timed here. Atoms count as bonded within 1.22 times the sum of their covalent radii plus 0.1 Å, and hollows of different stacking aren't told apart.", "search": "The learned potential PET-MAD began 18 scans and 40 guesses with the bonds half made, and refined the lowest, which it also tried at 24 other places. Another learned potential climbed from 32 copies of the lowest tops. DFT tried 2 of the lowest paths, and a lower one may exist. Moves between sites and conformers are taken to be faster than the step. One calculator jumped between all these structures, which is the likely cause of any warning on its trajectory's energy.", "known_errors": ["Against 15 barriers of small molecules on Ru, Rh, Ir and NiAl, derived from measurements (three are those of functionals that match molecular beams, one of them RPBE), the mean absolute error was 0.41 eV (46% of the mean size) in rev-vdW-DF2, 0.50 (55%) in r²SCAN+rVV10, 0.35 (39%) in optB88-vdW and 0.16 (18%) in RPBE. On average rev-vdW-DF2 put the 7 from the gas 0.56 eV (77%) too low, the 5 splittings on the surface 0.29 eV (31%) too low and the 3 recombinations 0.28 eV (22%) too high. In rev-vdW-DF2, 29 differences between them of over 0.2 eV (0.87 on average) were 58% off, and 86% had the right sign. So rev-vdW-DF2 missed our pass mark (0.2 eV and 25%, with differences under 50% off and 85% right in sign). RPBE met it. Trends between faces are barely tested. No measured case had a halogen, a precursor or a large ligand, or was on Mo or a silicide.", "A random 162 steps were searched again on PET-MAD alone, about three times as hard and from another seed. In rev-vdW-DF2 its top was over 0.1 eV lower (about 14% of a typical barrier) in 24, and that much higher in 11. Only 10 of the lower ones were converged saddles that lead to the products, and those were at most 0.5 eV lower.", "As a test of the program alone, VASP made r²SCAN+rVV10 single points on the same structures for 1099 steps of smaller fragments without spin. Its barriers differed from our DFT code's by a mean 0.004 eV (0.6% of their mean size), and by at most 0.03."], "outcome": "The top is a saddle that was converged on DFT's forces, with a negative curvature along its mode. DFT relaxations from its two sides gave the structures before and after it. Those could stop at 0.05 eV/Å, so either may be a shelf and no true minimum.", "top_above_the_reactants_eV": {"rev-vdW-DF2": 0.37, "r²SCAN+rVV10": 0.35, "optB88-vdW": 0.43, "RPBE": 0.55, "range": "0.20 eV, 47% of their mean size (0.08 eV without RPBE)"}, "reaction_energy_eV": {"rev-vdW-DF2": -0.37, "r²SCAN+rVV10": -0.5, "optB88-vdW": -0.38, "RPBE": -0.26, "range": "0.24 eV, 64% of their mean size (0.13 eV without RPBE)", "signs": "agree"}, "rates": {"about": "By transition-state theory, at kT/h over the highest in free energy of the top and the two sides, with no tunnelling, diffusion or count of equivalent paths. Where two fragments meet, a constant is per site, and is to be multiplied by both coverages. The adsorbate's atoms vibrate harmonically on a rigid slab, with imaginary modes and those under 50 cm⁻¹ raised to that, which understates the entropy of what is loosely bound.", "°C": [200, 300, 400], "forward": {"rev-vdW-DF2_zero_point_change_to_the_top_eV": -0.16, "rev-vdW-DF2_prefactor_over_the_top_at_300_°C_per_s": "2.2e+12", "log10_rate_constant_per_s": {"rev-vdW-DF2": [10.0, 10.5, 10.8], "r²SCAN+rVV10": [10.2, 10.6, 10.9], "optB88-vdW": [9.4, 10.0, 10.3], "RPBE": [8.1, 8.9, 9.4], "range": [2.1, 1.7, 1.5], "range_without_RPBE": [0.8, 0.6, 0.6]}}, "backward": {"rev-vdW-DF2_zero_point_change_to_the_top_eV": -0.01, "rev-vdW-DF2_prefactor_over_the_top_at_300_°C_per_s": "3.4e+12", "log10_rate_constant_per_s": {"rev-vdW-DF2": [4.8, 6.2, 7.1], "r²SCAN+rVV10": [3.6, 5.1, 6.2], "optB88-vdW": [4.0, 5.5, 6.6], "RPBE": [4.1, 5.5, 6.6], "range": [1.2, 1.1, 0.9], "range_without_RPBE": [1.2, 1.1, 0.9]}}}, "in_rev-vdW-DF2": {"apart": {"acac*": "C to 2 Mo (×2); O to 2 Mo (×2); C to 1 Mo", "CH3C(O)CHC(CH2)O*": "C to 1 Mo (×3); O to 2 Mo (×2); C to 2 Mo", "H*": "H to 2 Mo"}, "along_the_path": {"before": {"eV_against_the_top_on_the_structures_mesh": -0.29, "parting_C1–H2_Å": 1.16, "bonded": "C to 1 Mo (×4); H to 1 Mo (×2); O to 2 Mo (×2)"}, "top": {"eV_against_the_top_on_the_structures_mesh": 0.0, "parting_C1–H2_Å": 1.55, "bonded": "C to 1 Mo (×4); H to 1 Mo (×2); O to 2 Mo (×2)"}, "after": {"eV_against_the_top_on_the_structures_mesh": -0.75, "parting_C1–H2_Å": 2.77, "bonded": "C to 1 Mo (×4); H to 2 Mo; O to 2 Mo (×2); C to 2 Mo; H to 1 Mo"}}, "at_the_top": {"bonds_to_the_slab_Å": {"C1–Mo(s)": [2.31], "H2–Mo(s)": [1.81], "C5–Mo(s)": [2.34], "O6–Mo(s)": [2.15, 2.17], "C9–Mo(s)": [2.32], "C10–Mo(s)": [2.53], "H11–Mo(s)": [2.09], "O14–Mo(s)": [2.13, 2.16]}, "own_bonds_Å": {"C1–C5": 1.46, "C5–O6": 1.38, "C5–C7": 1.43, "C7–C9": 1.43, "C9–C10": 1.51, "C10–H11": 1.15, "C9–O14": 1.4}, "bader_charge_e": -1.76, "bader_charges_e": {"C1": -0.14, "C5": 0.39, "O6": -1.11, "C7": -0.08, "C9": 0.34, "C10": -0.04, "O14": -1.11}, "work_function_eV": {"clean": 4.27, "with_it": 3.7}, "d_band_centre_of_the_bonded_atoms_when_clean_eV": -0.14, "largest_move_of_a_slab_atom_Å": 0.17, "wavenumbers_cm-1": "982i 65 167 197 201 222 234 258 305 348 351 364 411 435 482 507 565 638 741 820 836 869 934 1008 1041 1044 1072 1192 1237 1274 1334 1369 1385 1429 1506 1650 2382 2950 2988 3027 3065 3078", "structure_Å": "C1 0.00 0.00 2.24; H2 -0.66 -1.04 1.30; H3 -0.99 0.38 2.52; H4 0.41 -0.70 2.98; C5 0.93 1.02 1.76; O6 0.38 2.22 1.33; C7 2.34 0.86 1.94; H8 2.63 -0.04 2.48; C9 3.39 1.81 1.71; C10 4.68 1.68 2.48; H11 5.63 1.57 1.84; H12 4.67 0.82 3.17; H13 4.89 2.61 3.03; O14 3.10 3.11 1.32; Mo(s) 0.66 -0.64 0.12; Mo(s) -0.25 1.82 -0.68; Mo(s) 1.44 3.66 0.10; Mo(s) 4.73 0.80 0.11; Mo(s) 3.94 3.30 -0.66"}}, "run_times": ["a search for a fragment's poses with the learned potential PET-MAD (98 atoms): 858 s on 16 vCPUs (AMD EPYC).", "a search for a step's saddles with the learned potential PET-MAD (98 atoms): 1,014 s on 16 vCPUs (AMD EPYC).", "rev-vdW-DF2 search for a saddle and its ends in our DFT code, with the learned potential PET-MAD choosing the steps (98 atoms): 765 s on 16 vCPUs (AMD EPYC).", "rev-vdW-DF2 relaxation of a slab in our DFT code (84 atoms): 71 s on 16 vCPUs (Intel Xeon).", "rev-vdW-DF2 single point on a slab in our DFT code, with a search for lower electronic states, 3 runs (84 to 98 atoms): 73 to 595 s each on 16 vCPUs (AMD EPYC, Intel Xeon).", "r²SCAN+rVV10 single point on a slab in our DFT code, with a search for lower electronic states, 2 runs (84 to 98 atoms): 220 to 401 s each on 16 vCPUs (AMD EPYC).", "optB88-vdW single point on a slab in our DFT code, with a search for lower electronic states, 2 runs (84 to 98 atoms): 70 to 100 s each on 16 vCPUs (AMD EPYC).", "RPBE single point on a slab in our DFT code, with a search for lower electronic states, 2 runs (84 to 98 atoms): 80 to 141 s each on 16 vCPUs (AMD EPYC, Intel Xeon).", "searches for saddles and their ends with a learned potential, and not DFT (98 atoms): 18 s on one shared H100.", "rev-vdW-DF2 force constants of an adsorbate by finite differences in our DFT code, 3 runs (98 atoms): 595 to 887 s each on 16 vCPUs (AMD EPYC)."]}